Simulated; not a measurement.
{"formula": "CsCe2US8", "space_group": "P-1", "property": "magnetic ground state among collinear orders", "method": {"name": "r²SCAN+rVV10", "program": "dft", "known_error": "On compounds of Ce, Yb and the actinides in our tests, it told rightly whether a magnet has a net moment or is an antiferromagnet in 29 of 41, and gave moments to 30 of 43 that have no magnetic order. Its competing phases and elements may have used any of our builds. Put on one zero, their energies agreed within 0.13 meV per atom in nine of ten, but about one magnetic run in fifty ended in another state."}, "notes": ["The moments are spins alone, and a site's is that within a sphere whose radius is about 0.4 of its atom's shortest bond.", "A label such as S1 counts that element's sites, in the structure's order.", "The values with spin–orbit coupling rest on a further run, with no atom moved and the spins started along c. All the others leave it out. A small change in an actinide's spin doesn't show that the coupling matters little.", "r²SCAN leaves the 4f electron of trivalent Ce at the Fermi level, which can make an insulator a metal. A partly filled 4f shell has several states in r²SCAN, and a calculation can end in one that is up to 0.1 eV per atom above the lowest.", "A partly filled 5f shell has several states in r²SCAN, and a calculation can end in one that is up to 0.1 eV per atom above the lowest, with another gap and another ranking of the magnetic orders.", "The moments on uranium are the spins alone, without the orbital moment, which opposes the spin and is usually as large or larger. The real moments on uranium, and their order, may be quite different, or they may vanish.", "r²SCAN puts the filled 5f levels of uranium too high and the empty ones too low, so the real gap may be much wider than r²SCAN's.", "The ground state's two gaps alone don't show whether spin–orbit coupling has inverted the bands.", "With spin–orbit coupling a gap in r²SCAN+rVV10 is usually too narrow, unless the bands are inverted, so it needn't be nearer the real one than the gap without."], "caution": "Some of these results are doubtful; see the notes after them.", "structure": {"cell": {"a": 6.373, "b": 6.917, "c": 8.44, "alpha": 87.77, "beta": 69.87, "gamma": 78.2}, "sites": [["Cs", "1a", 0, 0, 0], ["Ce", "2i", 0.3347, 0.4368, 0.3304], ["U", "1b", 0, 0, 0.5], ["S", "2i", 0.0721, 0.2988, 0.6368], ["S", "2i", 0.303, 0.7206, 0.5724], ["S", "2i", 0.3278, 0.0718, 0.2422], ["S", "2i", 0.3467, 0.5097, 0.9806]], "relaxed_in": "r²SCAN+rVV10", "starting_structure": "a calculated one from the Alexandria database"}, "values": {"magnetic_order": "antiferromagnetic", "kind_of_order_is_decided_in_this_method": false, "net_moment_μB_per_formula_unit": 0.0, "site_moments_μB": {"U": [1.16, -1.16], "S1": [0.04, -0.04], "S3": [0.05, -0.05]}, "with_spin_orbit": {"sizes_of_spin_moments_μB": {"U": 1.02}}, "without_it_on_the_same_k_points": {"sizes_of_spin_moments_μB": {"U": 1.16}}, "list_of_orders": [{"order": "the ground state's order (spins opposed in none of the U–U pairs at 6.37 Å, all at 6.92 Å and all at 8.44 Å)", "energy_meV_per_magnetic_atom": -1.0}, {"order": "spins opposed in none of the U–U pairs at 6.37 Å, all at 6.92 Å and none at 8.44 Å", "energy_meV_per_magnetic_atom": -0.9}, {"order": "spins opposed in all of the U–U pairs at 6.37 Å, none at 6.92 Å and all at 8.44 Å", "energy_meV_per_magnetic_atom": -0.4}, {"order": "spins opposed in all of the U–U pairs at 6.37 Å, all at 6.92 Å and none at 8.44 Å", "energy_meV_per_magnetic_atom": -0.4}, {"order": "parallel spins", "energy_meV_per_magnetic_atom": 0}]}, "ground_state": {"method": "r²SCAN+rVV10", "program": "dft", "energy_above_hull_meV_per_atom": 121}, "notes_on_the_results": {"notes": ["By their coarse meshes of k-points, the list's energies can be several meV off.", "The magnetic order is undecided, since the lowest states are too close to rank with confidence. One of them has a net moment of 1.0 μB per formula unit, and the values are for another. Spins are parallel out to 6.37 Å, and opposed in all of the U–U pairs at 6.92 Å and in all at 8.39 Å. The spins form alternating (0 1 −1) layers, 5.2 Å apart. With its spins parallel, the net moment is 1.00 μB per formula unit, which counts the spin outside the spheres too.", "This is the lowest state found from 30 collinear starts. The list's distances and energies, per U, are from rougher runs with fewer k-points, on one structure close to the final one. With the two compared states relaxed and with the full k-points, this state lies 1.0 meV per U below parallel spins. The list leaves out further states, from −0.4 up.", "Its Ce comes out tetravalent, with no moment, which is doubtful in a compound without N, O, F or Cl: in our tests Ce was trivalent in all 30 such compounds that had a gap and a measured structure, though most of their formulas ask for that. So the real crystal, if it exists, may have moments on Ce, and then a narrower gap or none, whatever the method's usual error."]}}